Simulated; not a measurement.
{"series": "Zr(N(CH3)2)2* → Zr(N(CH3)2)* + N(CH3)2*, on the clean faces of conductors", "what_changes": "the face", "about": "These values are gathered from the members' own records, and the series may have further members that aren't given here. A pair of members is compared in the methods that have both. The methods disagree on it if two put it in opposite orders, each by more than any stated margin, and it's otherwise too close to tell if one is within that margin. Signs are counted likewise. A percentage is null where the mean size is within the margin. Agreement between methods doesn't show that they're right.", "quantities": [{"quantity": "the reaction's energy, in eV", "methods_and_checks": ["Plane-wave PAW DFT. rev-vdW-DF2 made the structures and vibrations, from starts that learned potentials proposed, and r²SCAN+rVV10, optB88-vdW and RPBE are single points on those structures. optB88-vdW is close kin to rev-vdW-DF2, so their agreement shows little, and RPBE has no dispersion, so it binds large fragments too weakly. A star marks what is adsorbed. Each fragment is alone in its cell on a clean face, where a film that grows is crowded and rough. Energies are electronic, with no zero-point energy unless they say so. Against 9 binding energies of H, O and small molecules on Ru, Rh and Ir, derived from measurements, the mean absolute error was 0.33 eV (29% of the mean size) in rev-vdW-DF2, 0.49 (43%) in r²SCAN+rVV10, 0.33 (29%) in optB88-vdW and 0.29 (25%) in RPBE. In rev-vdW-DF2, all of them were too strong. RPBE's error is mostly that of NH₃ and two alkanes, which it binds too weakly or not at all. In rev-vdW-DF2, 7 differences between them of over 0.2 eV (0.61 on average) were 25% off, and 100% had the right sign. So rev-vdW-DF2 missed our pass mark (0.2 eV and 25%, with differences under 50% off and 85% right in sign). Trends between faces are barely tested. No measured case had a halogen, a precursor or a large ligand, or was on Mo or a compound. In all 26 whole reactions that were checked against tabulated enthalpies (of metal halides, carbonyls and RuO₄), all four methods put the way from the gaseous precursor to the film too far uphill, by a mean 1.6 to 1.9 eV a molecule (47% to 57% of the mean size). Their spread doesn't show this error, and how it's shared among the steps is unknown."], "members": [{"member": "D0₂₃-ZrAl₃(110)", "rev-vdW-DF2": -0.01, "r²SCAN+rVV10": 0.01, "optB88-vdW": 0.0, "RPBE": -0.36}, {"member": "ZrSi₂(021)", "rev-vdW-DF2": -0.43, "r²SCAN+rVV10": -0.46, "optB88-vdW": -0.41, "RPBE": -0.58}]}, {"quantity": "the barrier, as the rise from the reactants to the highest of them, the top and the products, in eV"}]}